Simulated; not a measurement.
{"formula": "CsK2(O2)3", "space_group": "P6/mmm", "property": "effective masses", "method": {"name": "r²SCAN without spin–orbit coupling or phonons, as the bare bands' conductivity masses, averaged over each edge's carriers at 300 K", "program": "The DFT code and BoltzTraP2 26.3.1"}, "notes": ["A carrier's mass is the harmonic mean over directions.", "The distance to the next band is the least at one k-point, among the states within 0.1 eV of the edge.", "The masses are averaged over magnetic domains.", "The moments are held in their order, which a real crystal may have lost at 300 K. Another order, even of nearly the same energy, can halve or double a heavy mass.", "Values are capped at 50 mₑ. A heavier mass is only rough, and the interpolation's noise can make it far too light.", "The remaining notes are on the crystal's structure and ground state.", "A non-collinear magnetic order, of which none was calculated, may be lower.", "Where the moments lie on non-metals, the gap in r²SCAN can be far narrower than a hybrid functional's.", "r²SCAN can choose the wrong magnetic order, or give one to a crystal that really has none."], "caution": "Some of these results are doubtful; see the notes after them.", "values": {"electron_mass_mₑ": 3.4, "electron_masses_by_direction_mₑ": {"in the ab plane": 2.3, "along c": "over 50"}, "electron_density_of_states_mass_mₑ": 6.6, "effective_density_of_conduction_states_at_300_K_per_cm3": 4.2e+20, "distance_to_the_next_conduction_band_of_its_spin_eV": 0.34, "hole_mass_mₑ": 6.6, "hole_masses_by_direction_mₑ": {"in the ab plane": 6.6, "along c": 6.7}, "hole_density_of_states_mass_mₑ": 5.6, "effective_density_of_valence_states_at_300_K_per_cm3": 3.4e+20, "distance_to_the_next_valence_band_of_its_spin_eV": 0.09}, "structure": {"cell": {"a": 7.195, "c": 3.828}, "sites": [["Cs", "1a", 0, 0, 0], ["K", "2d", "1/3", "2/3", 0.5], ["O", "6j", 0.4075, 0, 0]], "relaxed_in": "r²SCAN", "starting_structure": "a calculated one from the Alexandria database"}, "ground_state": {"method": "r²SCAN", "program": "dft", "energy_above_hull_meV_per_atom": 49, "magnetic_order": "antiferromagnetic"}, "notes_on_the_results": {"notes": ["Electrons: 2.29 mₑ in the ab plane and 7800 along c, with a harmonic mean of 3.43. Their density-of-states mass, with all bands and valleys, is 6.59 mₑ. At the edge's own wavevector, the next band of its spin lies 0.64 eV higher. Among the states within 0.1 eV of the edge, that vertical distance falls to about 0.34 eV.", "HSE06 leaves no gap, so the real crystal may be a semimetal without these band edges.", "The magnetic cell is twice as large as the crystal's primitive cell. That folds the bands, so the next band can be the same one, brought from another wavevector.", "The remaining notes are on the crystal's structure and ground state.", "In its magnetic order, a distortion strains the crystal by up to 0.3% and shifts atoms by up to 0.03 Å, which is averaged out in the structure that is given."], "on_the_method": {"known_error": "We have no test on magnets or on bands as narrow as its electrons' and holes', whose masses depend strongly on the functional, and whose real carriers often hop as small polarons."}}, "run_times": {"this_property": ["r²SCAN single point with band energies, 6 runs (18 atoms, 8×8×8 k-mesh, spin-polarised): from 22 s (bands at 1 k-point) to 1.7 min (bands at 320 k-points) on 16 vCPUs, summing to 6.4 min.", "BoltzTraP2, band interpolation and Boltzmann transport (18 atoms, 10 bands, 244 irreducible k-points): 5 s on 4 vCPUs (AMD EPYC).", "Together these used 1.7 vCPU-hours."]}}